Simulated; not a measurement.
{"defect": "a vacancy of O", "passivant": "NH", "place": "0.8 Å into the amorphous Al₂O₃ from interface 1, the Ga face, (0001), of Al₀.₂₅Ga₀.₇₅N under Al₂O₃", "stack": "Al₂O₃ on Al₀.₂₅Ga₀.₇₅N(0001)", "series": ["the passivants of one O vacancy (at O161, a vacancy of O) in a stack of Al₂O₃ on Al₀.₂₅Ga₀.₇₅N(0001), by the passivant"], "model": "The clean cell has 285 atoms and is 11.5 × 11.5 Å in the plane. It repeats 13 Å of Al₀.₂₅Ga₀.₇₅N and 11 Å of amorphous Al₂O₃, with no vacuum. The cell is a periodic stack of 13 Å of Al₀.₂₅Ga₀.₇₅N(0001), at GaN's r²SCAN lattice in the plane, and 11 Å of amorphous Al₂O₃, of about 3.2 g/cm³. The alloy's Al atoms lie at random, while its band edges are those of an ordered crystal. The channel's two faces have 12 N–Al, 10 Ga–O, 4 Al–O, 3 N–H and 1 Ga–H bonds. The film has just enough oxygen to close every shell. The learned potentials NEP89 and PET-MAD melted the film and cooled it over about 110 ps, with restraints that kept the faces' chosen bonds, the layers and a small dipole, and hindered its crystallising. It was chosen from several such quenches for a clean gap and a weak field in the channel, in r²SCAN, as Al₂O₃ on GaN(0001), whose elements were then changed. r²SCAN made and undid 24 defects in it, to let it settle, and relaxed its atoms and its period. A real interface has many local structures, and this is only one model. The disorder of so small a cell leaves a built-in field of about 0.6 V/nm in the film, in HSE06, which shifts its levels with depth. The Al₂O₃ has partly ordered, following the crystal, with its O in five planes, so it is no true glass, though its band edges are taken as the glass's.", "method": "Plane-wave PAW DFT in our DFT code, with waves that fade out about a cutoff of 510 eV and end at 561, the one k-point (¼, ¼, ¼) and 0.01 eV of Gaussian smearing. The meta-GGA r²SCAN and the screened hybrid HSE06 each relaxed all the atoms, at a fixed lattice. The learned potential PET-MAD, which knows no charge, relaxed 50 starts of the bare defect and 80 with the passivant, and proposed their forms. Rough neutral single points, and then the relaxed states' orbitals, suggested which charges could be stable with the Fermi level between about -0.3 and 5.1 eV on HSE06's scale below. No charge past ±4 was tried, nor past ±2 in a cell that differs from the clean one only by an O atom or an added H. This case is an exception, as its search went on to +6. r²SCAN relaxed the likeliest forms, and any that were built by rule, with the charge +2, +1 or 0 when bare and +6, +4, +3, +2, +1, 0 or −2 with the passivant. In each charge that the bare defect or the passivated one held, it also relaxed any new form among the lowest two that another learned potential found from those forms and 32 or more distortions. For the bare and the passivated defect that search had two rounds, whose starts and forms are counted together, repeats included. The second had more and other distortions, and handed up to twice as many forms to r²SCAN. There were also starts with the guest bonded to nearby O atoms, as nitrite, sulfite or selenite, and with any H of its own as a proton beside it. In the end, in the model of the images, one Gaussian and its dipole were replaced, unless that gave a lower energy, by three Gaussian charges of either sign, at the defect's centre and 4 Å above and below it, which add up to its own and are fitted to the far atoms' potential. The forms were then ranked again. HSE06 relaxed the lowest of them, and further starts. Each charge's lowest state was then solved again with a free spin and a search for lower electronic states. A charge counts only if it stays at the defect, and its periodic images are removed by this study's own solution of Komsa and Pasquarello's model for layered dielectrics. The single points are only of the charges that HSE06 holds. So small a cell can't show a shallow level. A layer's band edges are calculated apart, in the same functional on a k-mesh, and lined up by the potential at its inner atoms. They are the bulk material's, and lack a thin layer's confinement, though a monolayer's are those of the lone sheet. A crystal's have r²SCAN's shift from spin–orbit coupling, which nothing else has, and a glass's lie in the tails of its bands. No energy has vibrations or temperature.", "known_errors": "Against 10 measured activation energies of H₂'s reaction with dangling bonds and of the H's loss, with zero-point terms, HSE06 was 0.35 eV off on average (16% of their size). That missed our marks, but beat predicting no change between like cases. The others' mean misses were: HISS 0.36 eV (17%), r²SCAN 0.39 eV (18%). At the Si and Ge of a channel, its barriers counted from H₂ in the gas were on average 0.33 eV too low (21%), and its energies to free an H atom 0.48 eV too high (18%). Some of the measured barriers count from H₂ dissolved in the oxide, which could move that first error by 0.1 eV (6%) either way. Those are all in Si, SiGe, SiC or SiO₂, and no other material's, passivant's or step's energy was checked. r²SCAN's anharmonic X–H stretches were on average 2.6% from 12 measured ones, some of them on free surfaces. That failed our check, as it did no better between like cases than predicting no change. Against 10 measured levels of dangling bonds at Si and SiC under SiO₂, HSE06 was 0.58 eV off on average (28% of the gap). That failed our check, as it did no better between like cases than predicting no change. On Si its +1/0 levels were on average 0.31 eV too low (28%), and its 0/−1 levels 0.13 eV too high (12%). On SiC those of a C adatom over a second-layer C, which may not be the measured centre, were 2.01 eV too high (62%). On the hollow site, which was tried afterwards, its +1/0 level was 0.43 eV too low (13%), and its 0/−1 level 0.92 eV too high (28%). Against 46 measured levels of main-group defects in bulk crystals, placed in the middle of such stacks' channels, HSE06 gave a value for 43, and was 0.13 eV off on average (7% of the gap). That missed our marks, but beat predicting no change between like cases. Against 24 measured levels of transition metals placed likewise, HSE06 was 0.18 eV off on average (13% of the gap). That passed our check. Against 9 measured levels in insulators, which are less surely assigned, HSE06 gave a value for 7, and was 0.54 eV off on average (8% of the insulator's calculated gap), mostly too low. That missed our marks, but beat predicting no change between like cases. Against 36 measured valence offsets at insulators, HSE06 was 0.73 eV off on average (36% of their size), mostly too low. That missed our marks, but beat predicting no change between like cases. HSE06's isotropic hyperfine couplings were a median of 22% from 9 measured ones. That missed our marks, but beat predicting no change between like cases. This stack's HSE06 barrier for holes from Al₀.₂₅Ga₀.₇₅N into amorphous Al₂O₃, at its (0001) face, is 0.77 eV (77%) under the median of 2 laboratories' measurements. This stack's HSE06 barrier for electrons from Al₀.₂₅Ga₀.₇₅N into amorphous Al₂O₃, at its (0001) face, is 0.64 eV (30%) under one laboratory's measurement. A 4×4 k-mesh moved r²SCAN's formation energies of seven defects by up to 0.03 eV (about 1%) in a stack on Si that is 12 Å wide, and a Si vacancy's by 0.18 eV (about 5%) in one of 11 Å. The search for forms had one round unless the method says two, and it can miss a lower one, above all in a glass. After one round, a harder search put some charge over 0.1 eV lower in r²SCAN in 18 of 70 random defects, by 0.55 eV on average (19% of those formation energies) and up to 1.3. After two, a third round did so in 8 of 50 others, by 0.47 eV on average (23% of those formation energies) and up to 1.0. A state with fewer than two unpaired electrons had our DFT code's light search for lower electronic states, and its standard one lowered none of 180 such states. In 139 defects, VASP's r²SCAN levels on the same structures differed by 0.02 eV on average (0.8% of the first layer's HSE06 gap). In 73 cases drawn at random, a wider search from another seed found a passivated form over 0.1 eV lower in r²SCAN for 21, by up to 3.44 eV (74% of its binding energy). In 69 cases, VASP's r²SCAN binding energy on the same structures differed by 0.03 eV on average (0.5%).", "notes": ["Bare: In r²SCAN charge +2 lies 0.22 eV lower, by its relaxation alone, once the defect has moved to a site nearby, which isn't counted here.", "Bare: No vacancy was annealed. An ionic glass can close up around an ionised one, so charge +2 may reach lower forms, which would raise its levels. In two bulk cells of amorphous IGZO, anneals gained 0.5 to 0.9 eV, though much of that may have been the glass's own ageing.", "Bare: The defect may have further levels in its own layer's wider gap, since a charge whose orbital lies in the bands of Al₀.₂₅Ga₀.₇₅N can't be kept on it here.", "With the passivant: In HSE06 these atoms have left their sites in the clean stack, by up to 1.6 Å: in charge +4, O232. The energies and levels of such a charge include that rearrangement.", "With the passivant: In HSE06's charge +4 the stack has rebonded well beyond the defect, and an atom over 5 Å away has moved by over 1 Å. Its energy and levels include that rearrangement.", "With the passivant: The defect may have further levels in its own layer's wider gap, since a charge whose orbital lies in the bands of Al₀.₂₅Ga₀.₇₅N can't be kept on it here.", "With the passivant: A level within about 1 eV of an edge of amorphous Al₂O₃ may be that of a carrier which the glass traps by itself, beside the defect."], "conventions": "Edges, levels and orbitals count from each functional's own valence edge of Al₀.₂₅Ga₀.₇₅N, where that layer comes nearest to the bare defect. A built-in field makes that edge vary with depth, which moves any energy that changes the charge. A binding energy is what it takes to remove the passivant, and a reaction energy is negative where passivation gives energy off. An energy at an edge or at mid-gap has the Fermi level there in Al₀.₂₅Ga₀.₇₅N, and each defect in its lowest held charge. Atoms keep their numbers in the clean stack, added ones follow those, and z runs across the layers. Each near atom is at its periodic image nearest the defect, so a bond may cross the cell's edge. An IAO charge is an atom's charge in our DFT code's intrinsic atomic orbitals.", "band_edges_eV": {"HSE06": {"Al₀.₂₅Ga₀.₇₅N": {"valence": 0.0, "conduction": 3.71}, "amorphous Al₂O₃": {"valence": -0.29, "conduction": 5.15}}, "HISS": {"Al₀.₂₅Ga₀.₇₅N": {"valence": 0.0, "conduction": 4.6}, "amorphous Al₂O₃": {"valence": -0.5, "conduction": 6.0}}, "TASK": {"Al₀.₂₅Ga₀.₇₅N": {"valence": 0.0, "conduction": 3.67}, "amorphous Al₂O₃": {"valence": -0.14, "conduction": 5.98}}, "r²SCAN": {"Al₀.₂₅Ga₀.₇₅N": {"valence": 0.0, "conduction": 2.89}, "amorphous Al₂O₃": {"valence": -0.03, "conduction": 4.34}}, "G₀W₀ from HSE06, in the bulk crystal, on HSE06's scale, with no like correction to the defect's levels": {"known_error": "G₀W₀'s edges aren't shown to be better than the hybrids'. It has no vertex terms or vibrations, its gap of Si is 1.41 eV, or 26% over the 1.12 measured at room temperature, and a start from r²SCAN made seven crystals' gaps 6 to 15% narrower.", "Al₀.₂₅Ga₀.₇₅N": {"valence": -0.83, "conduction": 3.65}}}, "binding_energy_eV": {"against a free NH radical": {"with both in charge +2": {"HSE06": 2.4, "HISS": 2.37, "r²SCAN": 2.47}, "with both in charge +1": {"HSE06": 3.8, "HISS": 3.88, "r²SCAN": 4.1}, "with both in charge 0": {"HSE06": 5.85, "HISS": 6.1, "r²SCAN": 6.0}, "at the valence edge": {"HSE06": 3.06, "HISS": 3.89, "r²SCAN": 2.61}, "at mid-gap": {"HSE06": 4.95, "HISS": 5.04, "r²SCAN": 5.51}, "at the conduction edge": {"HSE06": 5.85, "HISS": 6.1, "r²SCAN": 6.0}}}, "reaction_energy_at_mid-gap_eV": {"exchanging atoms with N₂ molecules and H₂ molecules": {"HSE06": -1.48, "HISS": -1.74, "r²SCAN": -2.05}, "from NH₃, giving off H₂": {"HSE06": -0.37, "HISS": -0.51, "r²SCAN": -1.06}}, "effect on the gap of Al₀.₂₅Ga₀.₇₅N": {"bare, it has a deep level in the gap; with the passivant, it has a deep level in the gap, though the search didn't reach charge +6, which may be lower": ["HSE06", "HISS"], "bare, it has a deep level in the gap; with the passivant, it is neutral across the gap, though the search didn't reach charge +6, which may be lower": ["TASK", "r²SCAN"]}, "lowest_held_charges_as_the_Fermi_level_rises_through_that_gap": {"bare": {"HSE06": ["+2", "0"], "HISS": ["+2", "0"], "TASK": ["+2", "0"], "r²SCAN": ["+2", "+1", "0"]}, "passivated": {"HSE06": ["+4", "+2", "0"], "HISS": ["+4", "+2", "0"], "TASK": ["0"], "r²SCAN": ["0"]}}, "charge_transition_levels_eV": {"bare": {"+2/+1, which are never the lowest together in HSE06": {"HSE06": 2.33, "HISS": 2.83, "TASK": 1.84, "r²SCAN": 1.67}, "+2/0": {"HSE06": 2.31, "HISS": 2.82, "TASK": 1.8, "r²SCAN": 1.69}, "+1/0, which are never the lowest together in HSE06": {"HSE06": 2.29, "HISS": 2.82, "TASK": 1.77, "r²SCAN": 1.71}}, "passivated": {"+4/+2": {"HSE06": 0.33, "HISS": 0.76, "TASK": -0.63, "r²SCAN": -0.35}, "+2/+1, which are never the lowest together in HSE06": {"HSE06": 0.92, "HISS": 1.32, "TASK": -0.13, "r²SCAN": 0.04}, "+2/0": {"HSE06": 0.58, "HISS": 0.96, "TASK": -0.23, "r²SCAN": -0.07}, "+1/0, which are never the lowest together in HSE06": {"HSE06": 0.24, "HISS": 0.61, "TASK": -0.34, "r²SCAN": -0.18}}}, "agreement_of_the_functionals": {"spread_of_the_binding_energy_at_mid-gap": "0.56 eV, or 11% of HSE06's binding energy", "all_give_the_reaction_with_the_elements_one_sign": true}, "bare_at_mid-gap_in_HSE06": [{"charge": "+2", "net_spin_moment_mu_B": 0, "atoms": [{"atom": "Al211", "bonds_angstrom": {"O165": 1.707, "O164": 1.753, "O267": 1.778, "O232": 1.833}, "bond_angles_degrees": [94.3, 101.4, 103.7, 105.8, 113.2, 132.5], "iao_charge": 1.31, "iao_charge_in_the_clean_stack": 1.29}, {"atom": "Ga146", "bonds_angstrom": {"N128": 1.87, "N131": 1.874, "N132": 1.898}, "bond_angles_degrees": [116.3, 119.2, 120.3], "iao_charge": 0.93, "iao_charge_in_the_clean_stack": 0.94}, {"atom": "Al200", "bonds_angstrom": {"O278": 1.769, "O157": 1.824, "O162": 1.827, "O177": 1.872, "O232": 1.991}, "iao_charge": 1.33, "iao_charge_in_the_clean_stack": 1.29}], "distances_across_the_defect_angstrom": {"Al211–Al200": 3.42, "Al211–Ga146": 3.78, "Ga146–Al200": 3.86}, "largest_move_of_a_host_atom_angstrom": {"within 5 Å": 0.38, "beyond": 0.27}, "localised_orbitals": [{"eV": 3.45, "spin": "both", "filling": 0.0, "share_on_the_near_atoms": 0.59, "largest_shares": {"Ga146": 0.19, "N132": 0.08, "Al211": 0.05, "O164": 0.04}}], "included_correction_for_periodic_images_eV": 0.54}], "passivated_in_HSE06": [{"charge": "+4", "net_spin_moment_mu_B": 0, "atoms": [{"atom": "N286", "bonds_angstrom": {"H287": 1.021, "O164": 1.389, "O232": 1.4, "Ga146": 2.108}, "bond_angles_degrees": [100.1, 103.1, 106.0, 108.2, 117.5, 119.5], "iao_charge": 0.07}, {"atom": "H287", "bonds_angstrom": {"N286": 1.021}, "iao_charge": 0.31}, {"atom": "Ga149", "bonds_angstrom": {"N134": 1.875, "N131": 1.875, "N133": 1.885}, "bond_angles_degrees": [115.3, 117.7, 120.6], "iao_charge": 0.95, "iao_charge_in_the_clean_stack": 0.94}, {"atom": "O164", "bonds_angstrom": {"N286": 1.389, "Al211": 2.007, "Al189": 2.018}, "bond_angles_degrees": [85.5, 92.4, 127.4], "iao_charge": -0.5, "iao_charge_in_the_clean_stack": -0.84}, {"atom": "Al173", "bonds_angstrom": {"O221": 1.802, "O201": 1.805, "O265": 1.809, "O172": 1.829}, "bond_angles_degrees": [101.0, 101.1, 103.0, 107.8, 112.5, 128.1], "iao_charge": 1.33, "iao_charge_in_the_clean_stack": 1.31}, {"atom": "O263", "bonds_angstrom": {"Al248": 1.74, "Al252": 1.769}, "bond_angles_degrees": [149.5], "iao_charge": -0.91, "iao_charge_in_the_clean_stack": -0.89}, {"atom": "O185", "bonds_angstrom": {"Al204": 1.774, "Al255": 1.818, "Al211": 1.827}, "bond_angles_degrees": [101.9, 110.6, 140.9], "iao_charge": -0.89, "iao_charge_in_the_clean_stack": -0.91}, {"atom": "Al262", "bonds_angstrom": {"O170": 1.77, "O233": 1.8, "O217": 1.817, "O267": 1.835, "O237": 1.887}, "iao_charge": 1.31, "iao_charge_in_the_clean_stack": 1.29}], "new_bonds_angstrom": {"Ga146–N286": 2.11, "O164–N286": 1.39, "O185–Al211": 1.83, "Al204–O266": 1.84, "Al214–O238": 2.08, "O217–Al262": 1.82, "O232–N286": 1.4, "N286–H287": 1.02}, "broken_bonds_angstrom": {"Ga149–O164": 2.94, "Al173–O263": 2.6, "O185–Al262": 3.61, "Al204–O232": 4.04, "O232–Al255": 2.82, "O238–Al279": 2.38, "Al244–O266": 3.12, "O267–Al275": 2.6}, "largest_move_of_a_host_atom_angstrom": {"within 5 Å": 1.61, "beyond": 1.06}, "included_correction_for_periodic_images_eV": 2.06}, {"charge": "+2", "net_spin_moment_mu_B": 0, "atoms": [{"atom": "N286", "bonds_angstrom": {"H287": 1.013, "O164": 1.485, "Al211": 1.868, "Ga146": 2.028}, "bond_angles_degrees": [73.0, 104.3, 112.9, 115.0, 115.8, 126.6], "iao_charge": -0.47}, {"atom": "H287", "bonds_angstrom": {"N286": 1.013}, "iao_charge": 0.32}], "new_bonds_angstrom": {"Ga146–N286": 2.03, "O164–N286": 1.49, "Al211–N286": 1.87, "N286–H287": 1.01}, "largest_move_of_a_host_atom_angstrom": {"within 5 Å": 0.34, "beyond": 0.23}, "included_correction_for_periodic_images_eV": 0.51}, {"charge": "+1", "net_spin_moment_mu_B": 1, "atoms": [{"atom": "N286", "bonds_angstrom": {"H287": 1.013, "Ga146": 1.906, "Al211": 1.909}, "bond_angles_degrees": [106.4, 112.7, 126.9], "iao_charge": -0.61}, {"atom": "H287", "bonds_angstrom": {"N286": 1.013}, "iao_charge": 0.31}], "new_bonds_angstrom": {"Ga146–N286": 1.91, "Al211–N286": 1.91, "N286–H287": 1.01}, "largest_move_of_a_host_atom_angstrom": {"within 5 Å": 0.21, "beyond": 0.09}, "hirshfeld_spins": {"N286": 0.61, "O164": 0.17}, "hyperfine_couplings_MHz": [{"atom": "O164", "isotope": "O-17", "isotropic": -43.7, "principal_values": [-105.7, -13.1, -12.4]}, {"atom": "N286", "isotope": "N-14", "isotropic": 22.7, "principal_values": [-13.3, -12.7, 94.2]}, {"atom": "H287", "isotope": "H-1", "isotropic": -45.1, "principal_values": [-87.8, -52.5, 5.1]}, {"atom": "O157", "isotope": "O-17", "isotropic": -6.7, "principal_values": [-20.8, 0.3, 0.4]}], "localised_orbitals": [{"eV": 1.62, "spin": "down", "filling": 0.0, "share_on_the_near_atoms": 0.94, "largest_shares": {"N286": 0.53, "O164": 0.16}}], "included_correction_for_periodic_images_eV": 0.13}, {"charge": "0", "net_spin_moment_mu_B": 0, "atoms": [{"atom": "N286", "bonds_angstrom": {"H287": 1.015, "Ga146": 1.859, "Al211": 1.879, "Al200": 1.942}, "bond_angles_degrees": [98.7, 103.0, 103.6, 104.0, 120.8, 122.9], "iao_charge": -0.93}, {"atom": "H287", "bonds_angstrom": {"N286": 1.015}, "iao_charge": 0.29}], "new_bonds_angstrom": {"Ga146–N286": 1.86, "Al200–N286": 1.94, "Al211–N286": 1.88, "N286–H287": 1.02}, "largest_move_of_a_host_atom_angstrom": {"within 5 Å": 0.07, "beyond": 0.05}, "included_correction_for_periodic_images_eV": 0.0, "near_atoms_angstrom": {"N286": [0.06, 0.46, -0.2], "H287": [-0.06, -0.46, 0.2], "Al211": [1.68, 0.94, 0.61], "Ga146": [-0.03, 0.14, -2.03], "Al200": [-1.24, 1.55, 0.74], "O177": [-1.47, 0.04, 1.98], "O164": [2.53, -0.62, 0.05], "O232": [0.42, 1.85, 1.81], "O156": [-1.82, -1.96, -0.2], "Al214": [-2.59, -0.69, 0.86], "O157": [-2.73, 0.75, -0.17], "O246": [0.97, -0.88, 2.56], "Al255": [-0.03, 0.52, 3.05], "N131": [1.28, -1.2, -2.57], "N132": [0.4, 1.98, -2.58], "O162": [-1.21, 3.16, -0.23], "O165": [2.55, 2.26, -0.14], "O160": [0.78, -3.34, -0.21], "Al279": [-0.86, -3.35, 0.67]}}], "hydrogen's_vibrations_in_r²SCAN": {"charge": "0", "stretches_with_only_that_bond's_atoms_moving_per_cm": [{"bond": "N286–H287", "length_angstrom": 1.017, "with_H": {"harmonic": 3476, "anharmonic_fundamental": 3333}, "with_D": {"harmonic": 2540, "anharmonic_fundamental": 2463}}]}, "higher_forms_with_the_passivant": {"charge +2": {"r²SCAN": [{"eV_higher": 0.51, "net_spin_moment_mu_B": 0, "new_bonds_angstrom": {"N132–N286": 1.64, "Ga146–N286": 1.84, "Al200–N286": 2.05, "Al211–N286": 1.97, "O246–H287": 0.98}, "broken_bonds_angstrom": {"Ga117–N132": 2.47}}]}, "charge +1": {"r²SCAN": [{"eV_higher": 0.25, "net_spin_moment_mu_B": 1, "new_bonds_angstrom": {"Ga146–N286": 1.85, "O164–H287": 0.98, "Al200–N286": 1.93, "Al211–N286": 1.88}}, {"eV_higher": 0.63, "net_spin_moment_mu_B": 1, "new_bonds_angstrom": {"Ga146–N286": 1.85, "O177–H287": 0.99, "Al200–N286": 1.9, "Al211–N286": 1.88}}, {"eV_higher": 0.72, "net_spin_moment_mu_B": 1, "new_bonds_angstrom": {"Ga146–N286": 1.85, "Al200–N286": 1.92, "Al211–N286": 1.88, "O246–H287": 0.98}}]}, "charge 0": {"r²SCAN": [{"eV_higher": 0.85, "net_spin_moment_mu_B": 0, "new_bonds_angstrom": {"Ga146–N286": 1.87, "Al200–N286": 1.92, "Al211–N286": 1.87, "N286–H287": 1.02}}, {"eV_higher": 2.17, "net_spin_moment_mu_B": 0, "new_bonds_angstrom": {"Ga146–N286": 1.82, "Al200–N286": 1.88, "Al211–N286": 1.81, "O246–H287": 1.02}}]}}, "charges_tried_and_not_held_with_the_passivant": {"r²SCAN": {"+6": "a hole lay in the stack's own filled states, wholly or in part", "+3": "a hole lay in the stack's own filled states, wholly or in part", "−2": "an electron lay in the stack's own empty states, wholly or in part"}}, "run_times": ["r²SCAN relaxation in our DFT code, 18 runs (284 to 285 atoms): 55 to 295 s each on 16 vCPUs (AMD EPYC, Intel Xeon).", "search of the defect's forms with the learned potential PET-MAD, 4 runs (284 to 286 atoms): 166 to 393 s each on 16 vCPUs (AMD EPYC, Intel Xeon).", "r²SCAN single point with a search for lower states in our DFT code, 4 runs (284 to 285 atoms): 111 to 298 s each on 16 vCPUs (AMD EPYC, Intel Xeon).", "r²SCAN rough single points on the proposed forms in our DFT code, 9 runs (284 to 286 atoms): 82 to 202 s each on 16 vCPUs (AMD EPYC, AMD EPYC 9755, AMD EPYC 9845, Intel Xeon, Intel Xeon 6975P-C).", "relaxations with a learned potential, and not DFT, 12 runs (284 to 286 atoms): 7 to 20 s each on one shared H100.", "HSE06 relaxation in our DFT code (285 atoms): 322 s on 16 vCPUs (AMD EPYC).", "HSE06 single point with a search for lower states in our DFT code, 4 runs (284 to 285 atoms): 33 to 48 s each on one H200.", "HSE06 relaxation in our DFT code, 3 runs (284 atoms): 13 to 21 s each on one H200.", "r²SCAN relaxation in our DFT code, 42 runs (285 to 286 atoms): 10 to 32 s each on one H100.", "r²SCAN single point with a search for lower states in our DFT code, 5 runs (286 atoms): 12 to 17 s each on one H100.", "HSE06 relaxation in our DFT code, 6 runs (286 atoms): 17 to 44 s each on one H100.", "HSE06 single point with a search for lower states in our DFT code, 4 runs (286 atoms): 35 to 61 s each on one H100.", "HISS single point with a search for lower states in our DFT code, 4 runs (284 to 285 atoms): 49 to 76 s each on one H200.", "TASK single point with a search for lower states in our DFT code, 4 runs (284 to 285 atoms): 140 to 397 s each on 16 vCPUs (AMD EPYC, Intel Xeon).", "HISS single point with a search for lower states in our DFT code, 4 runs (286 atoms): 53 to 76 s each on one H100.", "TASK single point with a search for lower states in our DFT code, 4 runs (286 atoms): 14 to 17 s each on one H100.", "r²SCAN displacements of hydrogen in our DFT code (286 atoms): 424 s on 16 vCPUs (AMD EPYC 9755)."]}